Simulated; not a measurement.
{"formula": "KBaRhO3", "space_group": "C2/m", "property": "altermagnetism and spin splitting", "method": {"name": "r²SCAN", "program": "dft", "known_error": "Its classing of a given order agreed with a second analysis for all 137 antiferromagnets in our tests, so it is as sure as the calculated order and structure."}, "notes": ["The remaining notes are on the crystal's structure and ground state.", "r²SCAN can choose the wrong magnetic order, or give one to a crystal that really has none."], "caution": "The crystal's structure or ground state is in some doubt; see the notes after the results.", "structure": {"cell": {"a": 13.8, "b": 4.073, "c": 7.832, "beta": 107.51}, "sites": [["K", "4i", 0.1413, 0, 0.0684], ["Ba", "4i", 0.1477, 0, 0.584], ["Rh", "4i", 0.4971, 0, 0.7485], ["O", "4i", 0.0036, 0, 0.2773], ["O", "4i", 0.3527, 0, 0.6631], ["O", "4i", 0.3599, 0, 0.1845]], "relaxed_in": "r²SCAN", "starting_structure": "a calculated one from the Alexandria database"}, "values": {"is_altermagnet": false, "largest_spin_moment_within_a_sphere_μB": 0.98}, "ground_state": {"method": "r²SCAN", "program": "dft", "energy_above_hull_meV_per_atom": 27, "magnetic_order": "antiferromagnetic"}, "notes_on_the_results": {"notes": ["In the calculated order, spins are opposed in all of the Rh–Rh pairs at 3.92 Å and in all at 4.07 Å. The real crystal's pattern can be another.", "It isn't an altermagnet, since a translation takes one spin's atoms to the other's, which makes the two spins' bands the same at every k-point. None of the orders that were searched is one.", "The remaining notes are on the crystal's structure and ground state.", "Against the structure on which the magnetic orders were first compared, the lowest one's relaxation strains the crystal by up to 1.8% and shifts atoms by up to 0.11 Å.", "Without a U, the gap in r²SCAN of a compound with moments on an open d shell can be several times too narrow.", "The ground state leaves out spin–orbit coupling, which is strong on Rh, and can change or remove the moments, and with them the order and any gap."]}}